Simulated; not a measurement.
{"formula": "ErAgS2", "space_group": "I4_1md", "property": "piezoelectric response", "method": {"name": "r²SCAN, from the Berry phases and stresses of strained cells, the Born charges and the vibrations at Γ, at 0 K", "program": "our DFT code", "known_error": "In our tests of r²SCAN on three crystals like wurtzite, d₃₃ was 2 to 20% from the measured one, and a soft crystal's coefficients, or those whose electrons' and atoms' parts largely cancel, can be much further off; none of those tests used our PAW files with 4f in the core."}, "notes": ["The coefficients are the independent ones of one domain, in Voigt's notation, with x along a and y in the plane of a and b. e is for a held strain, and d for a free crystal. Both change sign in the inverted crystal.", "The remaining notes are on the crystal's structure and ground state.", "A real form can lie above another if it is made at high pressure or temperature. DFT can also misrank two forms, as r²SCAN puts rutile above anatase, and hcp Co above bcc.", "Er is calculated as trivalent, with its 4f electrons held in the core, so their moment and levels are left out. Its PAW file is pslibrary's, regenerated with an added f projector that was set by agreement with VASP.", "r²SCAN puts Cu's and Ag's filled d levels too high, so such a compound's gap is typically 0.6 to 1.1 eV too narrow, and can close."], "caution": "Some of these results are doubtful; see the notes after them.", "structure": {"cell": {"a": 5.374, "c": 11.9}, "sites": [["Ag", "4a", 0, 0, 0], ["Er", "4a", 0, 0, 0.462], ["S", "4a", 0, 0, 0.2318], ["S", "4a", 0, 0, 0.6878]], "relaxed_in": "r²SCAN", "starting_structure": "a calculated one from the Materials Project"}, "values": {"largest_longitudinal_e_C_per_m2": null, "largest_longitudinal_d_pC_per_N": null, "largest_shear_d_pC_per_N": null, "size_of_hydrostatic_d_pC_per_N": null, "largest_longitudinal_g_mV_m_per_N": null, "largest_thickness_coupling_k2_percent": null, "largest_shear_thickness_coupling_k2_percent": null, "largest_clamped_film_e31f_C_per_m2": null, "largest_harvesting_figure_GPa": null, "e_C_per_m2": null, "d_pC_per_N": null}, "ground_state": {"method": "r²SCAN", "program": "our DFT code", "energy_above_hull_meV_per_atom": 18, "magnetic_order_without_4f_moments": "none"}, "notes_on_the_results": {"notes": ["The numbers that follow are only as calculated, and are too unsure to count as results. A small error in the forces would change the coefficients e by more than a quarter, mostly through the vibration at 9 cm⁻¹. That vibration's kinetic energy is 87% Ag.", "Piezoelectric stress coefficients, with x along a and y in the plane of a and b: e₁₅ = −0.35, e₃₁ = −0.16 and e₃₃ = 0.61 C/m². Strain coefficients, for a free crystal, as calculated but too unsure to count: d₁₅ = −17.9, d₃₁ = −3.0 and d₃₃ = 10.8 pC/N.", "Elastic constants, with the atoms free and no field: C₁₁ = 161, C₁₂ = 57.2, C₁₃ = 45.9, C₃₃ = 82.2, C₄₄ = 19.7 and C₆₆ = 26.2 GPa.", "The longitudinal e is largest in size along c, at +0.61 C/m². Of that, −0.23 comes from the electrons with the atoms held, and +0.84 from the atoms' shifts, to which the vibration at 47 cm⁻¹ (68% Ag and 24% Er, by kinetic energy) gives +0.53.", "A plate's most nearly longitudinal thickness vibration has a coupling k² of up to 2.7%, with the plate's normal along c. Along it, the stiffness against stretching is 82 GPa. A shear thickness vibration's k² is too unsure to count as a result, since a small error in the forces would change it by more than a quarter.", "A clamped film's transverse coefficient e₃₁,f is too unsure to count as a result, since a small error in the forces would change it by more than a quarter.", "The strain coefficients d are too unsure to count one by one, since together they would change by more than a quarter with C₁₁, C₂₂, … C₆₆ each 1 GPa stiffer and the vibrations stiffer by their likely error. Most of that change comes from the vibrations, the lowest of which is at 9 cm⁻¹. So stiffened, the largest shear coefficient would be 10.4 pC/N. The largest longitudinal d is less sensitive, and is 10.8 pC/N in size, with the field along c. A plate's largest voltage coefficient g is less sensitive, and is 63.6 mV m/N in size, with the field along c. The hydrostatic coefficient, which is the polarisation that an equal pressure on all sides gives, is less sensitive, and is 4.8 pC/N in size. For a field along the polar axis, in whichever sense gives the larger result, the least of the three principal strain coefficients is −3.0 pC/N.", "Those oversensitive figures came out as follows: the shear k² 3.2%, e₃₁,f 0.60 C/m², e₃₁,f²/ε 1.7 GPa and the largest shear coefficient 17.9 pC/N.", "The lowest vibration at Γ, at 9 cm⁻¹, is too near zero to tell whether the crystal would distort.", "The remaining notes are on the crystal's structure and ground state.", "The crystal lies 18 meV per atom above another structure of this formula, one built by analogy in space group Pnma."]}, "run_times": {"this_property": ["Our DFT code, r²SCAN DFPT Γ-point phonons, permittivity and Born charges with their ground state (8 atoms, 75 k-points, 144-point k-mesh for the field's response in a reduced basis, 672-point k-mesh for the sum of the electric susceptibility): 2.3 min on 16 vCPUs (AMD EPYC).", "Our DFT code, r²SCAN DFPT Γ-point phonons with their ground state (8 atoms, 392 k-points): 4.2 min on 16 vCPUs (AMD EPYC).", "Our DFT code, r²SCAN single point with Berry-phase polarisation, 5 runs (8 atoms, 5×5×5 k-mesh): 17 to 25 s each on 4 vCPUs (AMD EPYC), summing to 99 s.", "Together these used 1.8 vCPU-hours."]}}